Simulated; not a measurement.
{"material": "amorphous SiO₂/largely crystalline HfO₂ with an oxide layer of 75% Li and 25% Sr", "family": "dipole layers between amorphous silica and largely crystalline hafnia", "design": {"dopant": "Sr", "codopant": "Li", "share": 75}, "added_cations_1e14_per_cm2": {"Li": 5.44, "Sr": 1.81}, "method": "Learned potentials made this structure. NEP89 quenched the two films, and PET-MAD relaxed them, and then, with every mass set to 25 u, melted the middle of the stack at 5000 K, held it at 3200 K for 4.5 ps, cooled it to 1400 K in 9 ps and then to 100 K, and relaxed it. r²SCAN at 500 eV (PAW, Γ point, dipole correction) then relaxed it for up to 12 steps, towards 0.12 eV/Å. Atoms tagged 0 stayed where the potentials put them, and those tagged 2 moved as one body. The undoped stacks' and crystalline oxides' values were calculated beforehand in the DFT code, with the same PAW files. A threshold shift is the vacuum step of a blank, which is the same stack with a layer of HfO₂, less this stack's.", "check_against_measurements": "This method missed its check: for six elements, differences between mean shifts were 0.32 V off, where 0.25 was allowed and predicting no change gives 0.44. That supports a large change's direction, and not its size. The other quantities are unchecked. No measured shift was compared for Li. Measured with Sr alone, in other stacks: the most negative of five caps of unknown dose (Kirsch et al., Applied Physics Letters, 2008), whose shifts were 0.25 to 0.6 V in size (Sivasubramani et al., VLSI Symposium 2007).", "limits": "There is no silicon channel, gate metal or fixed charge, and the layer was put at the interface by hand. The potentials have no explicit long-range electrostatics. PET-MAD's energies favour large dipoles more than r²SCAN's do, so it probably exaggerates differences between layers. The slab's free faces can set its gap. The melt's height is fixed by an assumed volume for each oxide, which the added thickness mostly repeats.", "note": "This is one small glass. Its step scatters from glass to glass by 0.6 to 1.2 V, depending on the layer, so only the mean of many is a prediction. A state's shares are as the DFT code divides it among the atoms, and another division would give other shares.", "zero_of_the_shifts": "The blank only adds HfO₂ to HfO₂, which should shift nothing, yet its vacuum step lies 0.26 ± 0.05 V from that of the stack with no layer, for an unknown cause. So the zero of these shifts is unsure by about that much, and those from the blank were mostly more negative than the measured ones.", "threshold_shift_of_all_cells_V": {"mean": -1.035, "standard_error": 0.076, "cells": 128, "mean_from_the_stack_with_no_layer": -0.77}, "r2SCAN": {"vacuum_step_hafnia_less_silica_eV": -0.801, "slab_gap_eV": 3.377, "highest_filled_state_shares": {"O": 0.95, "Si": 0.04, "Hf": 0.0, "Li": 0.0, "Sr": 0.01}, "lowest_empty_state_shares": {"O": 0.52, "Si": 0.0, "Hf": 0.47, "Li": 0.01, "Sr": 0.0}, "threshold_shift_V": -0.874, "largest_force_left_eV_per_angstrom": 0.103, "dopants": {"Li": {"effective_coordination_number": 3.07, "oxygen_bond_angstrom": 1.972, "share_of_its_oxygens_on_Si": 0.56, "share_of_its_oxygens_on_Hf": 0.62}, "Sr": {"effective_coordination_number": 5.04, "oxygen_bond_angstrom": 2.534, "share_of_its_oxygens_on_Si": 0.45, "share_of_its_oxygens_on_Hf": 0.64}}, "Si_O_Si_bridges": 41, "oxygens_on_one_Si": 14, "O_O_bonds": 0}, "structure_from_the_learned_potentials": {"cell_angstrom": [10.5, 10.5, 28.0], "elements": "O O O Si O O O Si Si Si O O O O Si O O O O O O O O O O Si Si O O O Si Si O Si O O Si O O O Si Si Si O Si O O Si O O O O O O O O Si O Si O O Si Si O Si O Si Si O Si O O O Hf O O Hf O O Hf O O O Hf O O Hf Hf Hf O O Hf Hf O O O Hf Hf O O O O O O O Hf O Hf Hf Hf O O O O O O O Hf O O Hf O O Hf O Hf O O O Hf Hf O Hf O O O O O O O O Hf Hf O Li Li O O Li Sr Li O Li O O Li Sr", "tags": "1001110110101101100000101001101011100010000010100111001000101100001101112212211111121222211122112122221221111212122211112211211111112121122221211111111111111", "positions_angstrom": [[7.732, 0.298, 12.312], [8.244, 7.063, 5.275], [1.873, 1.411, 7.094], [2.12, 2.694, 11.489], [2.347, 5.87, 12.999], [2.347, 6.122, 10.26], [1.326, 9.439, 7.364], [6.513, 4.977, 10.764], [10.017, 2.754, 9.722], [7.905, 9.722, 8.571], [10.139, 4.616, 13.032], [9.821, 8.393, 6.553], [8.807, 8.506, 11.665], [2.043, 1.049, 11.721], [4.308, 3.884, 6.484], [1.991, 3.166, 13.003], [5.885, 3.549, 10.145], [9.495, 9.501, 8.9], [7.973, 9.884, 5.36], [5.726, 4.216, 5.76], [7.394, 2.097, 5.628], [3.8, 10.243, 7.589], [10.198, 1.28, 13.001], [7.485, 3.846, 7.677], [7.288, 5.709, 9.495], [7.238, 3.66, 6.064], [0.405, 1.994, 6.844], [0.906, 3.056, 10.478], [7.782, 4.883, 11.834], [1.698, 5.361, 7.83], [4.344, 5.532, 15.8], [2.68, 9.256, 8.211], [3.435, 3.391, 10.829], [10.136, 8.168, 12.538], [9.039, 1.933, 10.724], [7.784, 0.582, 7.69], [1.443, 4.853, 6.3], [3.001, 4.612, 5.789], [5.035, 6.277, 14.594], [8.394, 4.509, 5.285], [8.338, 4.94, 8.535], [3.43, 1.327, 7.484], [1.965, 6.646, 8.77], [0.536, 7.417, 8.826], [7.437, 9.37, 11.533], [4.382, 4.26, 8.088], [9.426, 4.275, 9.557], [0.031, 8.687, 7.956], [7.431, 8.528, 7.532], [2.529, 9.63, 9.735], [3.349, 7.969, 11.938], [6.094, 8.69, 12.003], [0.649, 3.451, 6.207], [0.347, 5.81, 5.496], [7.115, 9.772, 9.958], [4.195, 2.248, 6.396], [9.213, 5.822, 5.812], [9.158, 5.789, 7.438], [8.546, 4.345, 13.149], [9.852, 1.128, 5.964], [3.362, 6.484, 16.749], [1.094, 0.457, 12.96], [8.248, 0.815, 6.136], [3.086, 7.684, 8.151], [8.273, 8.459, 6.117], [10.147, 2.132, 8.239], [2.215, 6.902, 11.715], [4.396, 3.342, 9.48], [3.798, 1.894, 8.956], [8.774, 1.528, 12.295], [0.569, 7.144, 11.674], [5.334, 5.754, 11.433], [9.043, 1.183, 20.449], [5.12, 10.019, 21.15], [8.59, 4.632, 17.351], [3.846, 2.877, 22.347], [5.319, 6.34, 20.837], [9.855, 9.859, 18.435], [9.355, 8.042, 20.01], [0.283, 4.173, 17.752], [1.897, 0.596, 14.32], [7.632, 2.223, 17.713], [9.704, 7.404, 13.885], [2.739, 7.902, 22.094], [7.31, 9.814, 17.361], [0.951, 4.553, 20.654], [5.213, 2.806, 20.807], [7.673, 1.14, 21.985], [0.282, 6.549, 20.637], [5.389, 4.614, 16.801], [4.963, 2.543, 18.635], [6.24, 0.932, 18.246], [2.499, 4.556, 21.956], [3.3, 9.857, 22.542], [8.85, 4.12, 20.198], [7.275, 6.942, 19.666], [10.381, 2.751, 20.914], [3.32, 10.194, 15.561], [5.919, 8.288, 21.639], [6.768, 6.127, 22.334], [3.706, 4.46, 20.311], [6.234, 4.525, 20.43], [8.047, 4.871, 14.621], [8.633, 9.661, 21.947], [1.045, 8.497, 21.184], [8.253, 2.938, 15.996], [7.919, 1.062, 15.269], [6.474, 10.156, 15.393], [6.9, 5.314, 18.278], [7.894, 7.761, 21.508], [5.027, 6.336, 18.772], [9.042, 2.81, 22.467], [5.307, 1.183, 16.425], [1.368, 2.886, 22.519], [1.47, 6.311, 22.398], [1.023, 0.894, 20.979], [7.228, 8.395, 14.751], [8.434, 8.337, 18.13], [4.825, 10.189, 14.177], [2.258, 8.302, 18.322], [10.131, 9.99, 20.386], [3.773, 7.93, 20.436], [2.702, 1.162, 16.872], [3.894, 2.823, 16.911], [6.057, 0.197, 22.725], [4.198, 8.13, 18.252], [5.324, 9.662, 19.101], [0.335, 2.542, 18.854], [8.165, 2.758, 13.182], [1.346, 7.289, 16.879], [1.416, 4.633, 14.172], [0.835, 5.437, 15.954], [7.805, 4.453, 21.832], [7.27, 6.905, 17.09], [6.336, 1.078, 20.42], [0.53, 6.118, 18.576], [1.817, 8.866, 15.75], [6.567, 2.892, 22.315], [9.198, 6.186, 21.844], [3.723, 1.08, 20.471], [3.924, 6.168, 22.356], [8.364, 6.904, 15.29], [2.599, 1.276, 22.118], [2.385, 3.747, 17.786], [4.374, 5.554, 12.995], [3.354, 5.155, 18.656], [4.706, 9.048, 16.53], [0.613, 9.438, 12.716], [10.215, 5.414, 11.136], [4.071, 10.168, 11.358], [4.993, 7.447, 11.126], [10.2, 2.916, 16.075], [5.496, 7.953, 13.738], [3.39, 4.232, 15.272], [9.681, 7.76, 16.644], [2.149, 1.91, 18.898], [0.193, 0.517, 16.475]]}, "structure_after_r2SCAN": {"cell_angstrom": [10.5, 10.5, 28.0], "elements": "O O O Si O O O Si Si Si O O O O Si O O O O O O O O O O Si Si O O O Si Si O Si O O Si O O O Si Si Si O Si O O Si O O O O O O O O Si O Si O O Si Si O Si O Si Si O Si O O O Hf O O Hf O O Hf O O O Hf O O Hf Hf Hf O O Hf Hf O O O Hf Hf O O O O O O O Hf O Hf Hf Hf O O O O O O O Hf O O Hf O O Hf O Hf O O O Hf Hf O Hf O O O O O O O O Hf Hf O Li Li O O Li Sr Li O Li O O Li Sr", "tags": "1001110110101101100000101001101011100010000010100111001000101100001101112212211111121222211122112122221221111212122211112211211111112121122221211111111111111", "positions_angstrom": [[7.555, 0.364, 12.241], [8.244, 7.063, 5.275], [1.873, 1.411, 7.094], [2.024, 2.758, 11.448], [2.151, 5.93, 12.962], [2.287, 6.166, 10.282], [1.326, 9.439, 7.364], [6.404, 5.096, 10.649], [9.978, 2.771, 9.701], [7.905, 9.722, 8.571], [9.961, 4.667, 12.922], [9.821, 8.393, 6.553], [8.628, 8.547, 11.593], [1.808, 1.118, 11.608], [4.308, 3.884, 6.484], [1.867, 3.238, 12.947], [5.857, 3.592, 10.139], [9.495, 9.501, 8.9], [7.973, 9.884, 5.36], [5.726, 4.216, 5.76], [7.394, 2.097, 5.628], [3.8, 10.243, 7.589], [9.974, 1.372, 13.001], [7.485, 3.846, 7.677], [7.235, 5.762, 9.386], [7.238, 3.66, 6.064], [0.405, 1.994, 6.844], [0.857, 3.182, 10.416], [7.631, 5.098, 11.752], [1.698, 5.361, 7.83], [4.089, 5.677, 15.678], [2.68, 9.256, 8.211], [3.394, 3.38, 10.819], [9.954, 8.229, 12.468], [8.996, 1.904, 10.647], [7.784, 0.582, 7.69], [1.443, 4.853, 6.3], [3.001, 4.612, 5.789], [4.828, 6.359, 14.458], [8.394, 4.509, 5.285], [8.338, 4.94, 8.535], [3.43, 1.327, 7.484], [1.965, 6.646, 8.77], [0.536, 7.417, 8.826], [7.272, 9.424, 11.476], [4.382, 4.26, 8.088], [9.361, 4.284, 9.589], [0.031, 8.687, 7.956], [7.431, 8.528, 7.532], [2.521, 9.629, 9.733], [3.2, 8.042, 11.982], [5.904, 8.772, 11.909], [0.649, 3.451, 6.207], [0.347, 5.81, 5.496], [7.042, 9.819, 9.898], [4.195, 2.248, 6.396], [9.213, 5.822, 5.812], [9.158, 5.789, 7.438], [8.363, 4.452, 13.021], [9.852, 1.128, 5.964], [3.065, 6.644, 16.56], [0.868, 0.553, 12.857], [8.248, 0.815, 6.136], [3.086, 7.684, 8.151], [8.273, 8.459, 6.117], [10.147, 2.132, 8.239], [2.067, 6.984, 11.708], [4.372, 3.349, 9.482], [3.798, 1.894, 8.956], [8.591, 1.599, 12.206], [0.428, 7.235, 11.61], [5.166, 5.857, 11.226], [8.653, 1.408, 20.274], [4.73, 10.245, 20.974], [8.305, 4.86, 17.158], [3.456, 3.102, 22.172], [4.929, 6.565, 20.662], [9.517, 10.078, 18.251], [8.973, 8.273, 19.834], [-0.049, 4.385, 17.601], [1.694, 0.749, 14.186], [7.247, 2.488, 17.576], [9.492, 7.467, 13.801], [2.349, 8.128, 21.918], [6.98, 10.02, 17.213], [0.561, 4.778, 20.479], [4.823, 3.032, 20.632], [7.283, 1.365, 21.81], [-0.108, 6.774, 20.462], [5.115, 4.791, 16.696], [4.615, 2.741, 18.483], [5.904, 1.14, 18.09], [2.109, 4.781, 21.781], [2.91, 10.082, 22.367], [8.423, 4.365, 19.988], [6.917, 7.134, 19.515], [9.991, 2.976, 20.739], [3.051, 10.369, 15.456], [5.528, 8.513, 21.463], [6.378, 6.353, 22.159], [3.315, 4.685, 20.136], [5.844, 4.751, 20.255], [7.813, 4.966, 14.474], [8.243, 9.886, 21.772], [0.655, 8.723, 21.009], [7.946, 3.142, 15.868], [7.572, 1.27, 15.134], [6.184, 10.303, 15.244], [6.607, 5.479, 18.174], [7.504, 7.987, 21.333], [4.7, 6.543, 18.598], [8.652, 3.035, 22.291], [4.931, 1.315, 16.284], [0.978, 3.111, 22.344], [1.08, 6.536, 22.223], [0.633, 1.119, 20.803], [6.981, 8.548, 14.619], [8.116, 8.541, 17.951], [4.549, 10.362, 14.026], [1.938, 8.495, 18.116], [9.74, 10.215, 20.21], [3.383, 8.155, 20.26], [2.346, 1.317, 16.76], [3.548, 2.97, 16.789], [5.667, 0.422, 22.549], [3.875, 8.319, 18.082], [4.963, 9.872, 18.925], [-0.046, 2.761, 18.702], [7.934, 2.878, 12.955], [1.037, 7.471, 16.685], [1.201, 4.693, 14.108], [0.543, 5.599, 15.801], [7.415, 4.679, 21.657], [6.981, 7.074, 16.955], [5.946, 1.304, 20.245], [0.185, 6.34, 18.402], [1.532, 9.037, 15.564], [6.177, 3.118, 22.14], [8.808, 6.411, 21.669], [3.333, 1.306, 20.296], [3.534, 6.393, 22.181], [8.075, 7.026, 15.174], [2.208, 1.501, 21.942], [2.037, 3.911, 17.624], [4.233, 5.604, 12.842], [3.014, 5.35, 18.458], [4.44, 9.174, 16.348], [0.391, 9.533, 12.637], [10.165, 5.454, 11.089], [3.928, 10.278, 11.47], [4.777, 7.564, 10.982], [9.891, 3.079, 15.932], [5.205, 8.042, 13.617], [3.138, 4.366, 15.165], [9.376, 7.97, 16.473], [1.732, 2.045, 18.706], [-0.138, 0.648, 16.232]]}, "run_times": ["melt and quench of 2 cells with the learned potential PET-MAD, 64 runs (157 atoms): 3,216 to 5,076 s each on 4 vCPUs (AMD EPYC).", "r²SCAN relaxation, 128 runs (157 atoms): 80 to 782 s each on 16 vCPUs (AMD EPYC, Intel Xeon).", "HSE06 single point, 4 runs (157 atoms): 375 to 654 s each on 16 vCPUs (AMD EPYC)."]}